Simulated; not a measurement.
{"formula": "Ag5SiO4", "space_group": "Pnnm", "property": "surface energy and band edges", "of": {"face": "(1 1 0)", "termination": "2 O (out of Ag2O2), with 2 Ag (out of Ag2O2) at 0.16 Å and Si at 0.87 Å beneath it as cut"}, "method": {"name": "r²SCAN on a slab, with HSE06 for the band edges that are marked so", "program": "dft", "known_error": "In our tests on ten faces, ionisation energies were on average 0.4 eV off in HSE06 and 0.8 in r²SCAN, and up to 1.1 and 1.7 too low (MgO), and seven faces' affinities 0.3 and 0.4 eV off on average, and up to 0.9 and 1.2; the surface energy is untested."}, "notes": ["The band edges are the crystal's own, and leave out the face's states in the gap.", "The cut isn't flat, but goes round some atoms.", "The slab is bare and stoichiometric. A learned potential (PET-OMat) chose its cut and starting positions, from which r²SCAN relaxed it, with its middle held. A reconstruction may have been missed.", "The remaining notes are on the crystal's structure and ground state.", "r²SCAN puts Cu's and Ag's filled d levels too high, so such a compound's gap is typically 0.8 to 1.5 eV too narrow, and can close."], "caution": "Some of these results are doubtful; see the notes after them.", "values": {"surface_energy_J_per_m2": 0.55, "ionisation_energy_eV": 6.11, "electron_affinity_eV": 5.27, "ionisation_energy_hse06_eV": 6.67, "electron_affinity_hse06_eV": 5.14, "gap_at_face_eV": 0.53, "filled_surface_states_above_valence_top_eV": 0.32, "tensile_surface_stress_averaged_over_directions_N_per_m": 0.7, "outer_atoms_move_out_from_slab_middle_A": {"O": -0.13}}, "structure": {"cell": {"a": 8.962, "b": 10.036, "c": 6.3}, "sites": [["Ag", "4g", 0.2068, 0.09, 0], ["Ag", "8h", 0.0658, 0.879, 0.2207], ["Ag", "8h", 0.1085, 0.3788, 0.264], ["Si", "4g", 0.2383, 0.6193, 0], ["O", "4g", 0.2638, 0.4562, 0], ["O", "4g", 0.3995, 0.6983, 0], ["O", "8h", 0.1465, 0.6581, 0.2168]], "relaxed_in": "r²SCAN", "starting_structure": "a calculated one from the Materials Project", "slab": {"atoms": 120, "thickness_A": 20.1, "surface_cell": {"a": 6.3, "b": 13.46, "gamma": 90.0}}}, "ground_state": {"method": "r²SCAN", "program": "dft", "energy_above_hull_meV_per_atom": 8, "magnetic_order": "none"}, "notes_on_the_results": {"notes": ["Relaxing moves O atoms by up to 1.7 Å, so the values are of a face that has rearranged, and may no longer end as it was cut.", "The cut breaks 14.2 Ag–O (2.30 to 2.33 Å) bonds per nm², besides 14.2 Ag–Ag (2.92 to 3.12 Å) and 4.7 Ag–O (2.84 Å) contacts, for the two new faces together."]}, "run_times": {"this_property": ["The learned potential PET-OMat, first guess at the structure, which DFT may not use (40 atoms): 12 s on 4 vCPUs (AMD EPYC).", "The learned potential PET-OMat, screening and relaxations of candidate slabs, 4 runs: from 2.0 min (at most 128 atoms, 1 face) to 14 min (at most 128 atoms, 12 faces) on 16 vCPUs (AMD EPYC), summing to 26 min.", "r²SCAN relaxation in a fixed cell, 7 runs (cell with vacuum): from 43 s (80 atoms, 8 k-points, 6 steps) to 4.7 min (120 atoms, 8 k-points, 6 steps) on 16 vCPUs, summing to 15 min.", "r²SCAN single point, 12 runs: from 18 s (80 atoms, 6 k-points, cell with vacuum) to 5.1 min (120 atoms, 54 k-points, cell with vacuum) on 16 vCPUs, summing to 22 min.", "r²SCAN single point with band energies, 4 runs: from 23 s (40 atoms, 54 k-points, bands at 1 k-point) to 8.0 min (120 atoms, 20 k-points, bands at 16 k-points, cell with vacuum) on 16 vCPUs (Intel Xeon), summing to 12 min.", "HSE06 single point with band energies (40 atoms, 36 k-points, bands at 5 k-points): 2.0 min on 32 vCPUs (Intel Xeon).", "HSE06 single point with band energies (40 atoms, 36 k-points, bands at 1 k-point): 81 s on 32 vCPUs (AMD EPYC).", "HSE06 single point, 3 runs (80 atoms, cell with vacuum): from 5.3 min to 10 min (both of those: 6 k-points) on 16 vCPUs, summing to 21 min.", "Together these used 27 vCPU-hours.", "These runs were for 3 cuts of its faces together."]}}